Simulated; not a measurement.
{"reaction": "VO(OiPr)3 + H2O → VO(OH)(OiPr)2 + iPrOH", "what": "Exchange of OiPr in triisopropoxooxovanadium with H2O, in the gas", "ligands": {"OiPr": "isopropoxo", "OH": "hydroxo"}, "about": "Each species is calculated as one uncharged molecule in vacuum, in its lowest form found, whatever its form in a real solid, liquid or vapour. Molecules are chosen to fill series, and some have never been made.", "series": ["Exchange of OiPr in VO(OiPr)3 with a co-reactant, in the gas"], "method": {"program": "The DFT code, in Gaussian basis sets, with all electrons and scalar relativity (X2C).", "structures": "Shapes, conformers and spins were searched with the learned potential OrbMol-v2. The lowest few of each spin were then relaxed in PBE0-D3(BJ), which also gave the harmonic vibrations. That used x2c-TZVPPall on C and H, and the energies' basis on other atoms.", "energies": "Single points on those structures, each with a search for lower electronic states, in x2c-TZVPPall (quadruple zeta from K on) with added diffuse functions, and with no counterpoise correction. Open shells are unrestricted, and so is a singlet where that lowers it. Each species has the spin that is lowest in ωB97M-V, which is the main method. ωB97M(2) is a double hybrid.", "CCSD(T)": "On restricted Hartree–Fock orbitals, in x2c-TZVPPall, plus MP2's change on going to x2c-QZVPPall with added diffuse functions. Hf to Hg instead have cc-pwCVTZ-PP and cc-pwCVQZ-PP, with core potentials. The valence is correlated, with any shells just under it, and the rest is frozen. It isn't extrapolated to a complete basis.", "thermal_terms": "An ideal gas at 1 bar, of rigid rotors with PBE0-D3(BJ)'s unscaled harmonic vibrations. The entropy of modes under about 100 cm⁻¹ is damped by Grimme's formula. Only one conformer counts, so entropies and free energies of floppy molecules are rough. All the methods share these terms, and the spin–orbit shift.", "charges_and_bond_orders": "Intrinsic charges and spin populations come from the DFT code's own form of intrinsic atomic orbitals, and bond orders are Wiberg–Mayer indices in similar orbitals.", "spin_orbit_coupling": "Only degenerate radicals' first-order lowering is counted, from their PBE0 orbitals, or for a free atom from the DFT code's built-in PBE atom."}, "check_against_measurements": "This reaction counts as unchecked, as the check had too few cases like it. On 30 measured exchange enthalpies (nearly all the mean, per ligand, of replacing all of a centre's halides, methyls or hydrides with HF or water), ωB97M-V is off by a mean of 5 kJ/mol (11%), and passes the marks that were set beforehand.", "check_of_the_search": "Of 139 random reactions that were searched again, with 2.5 times the effort and other random starts, 0 of 263 species and 2 of 32 saddles came out over 4 kJ/mol lower. The largest fall in a barrier was 41 kJ/mol (13%). The reaction enthalpies moved by a mean of 0.1 kJ/mol (0.04%). That leaves out 1 whose repeat hadn't ended.", "products_less_reactants": {"enthalpy_at_298_K_kJ_per_mol": {"ωB97M-V": 17.4, "PBE0-D3(BJ)": 19.0, "r²SCAN-D4": 18.7, "ωB97M(2)": 22.6, "CCSD(T)": 26.1}, "agreement": "The 5 values agree on its sign. They span 9 kJ/mol, or 49% of ωB97M-V's.", "its_parts_kJ_per_mol": {"ωB97M-V electronic energy": 17.2, "spin–orbit shift": 0.0, "PBE0-D3(BJ) zero-point energy": 4.1, "heating to 298 K": -3.8}, "PBE0-D3(BJ)_entropy_at_298_K_J_per_mol_K": 48, "ωB97M-V_Gibbs_energy_at_1_bar_kJ_per_mol": {"298 K": 3, "500 K": -9, "700 K": -21}, "D3(BJ)_dispersion's_part_of_PBE0's_value_kJ_per_mol": 11.8}, "barrier": {"path": "One step, in the reactant's spin, in which one molecule of the co-reactant binds to the centre, and passes a hydrogen to the leaving ligand's donor atom. No other mechanism was searched, and one may be faster. Any complex of the two reactants isn't calculated here. Where a Lewis acid meets a base such as NH3 or H2O, the barrier from their complex can be higher by 100 kJ/mol or more.", "search": "It's the lowest found in 48 tries with the learned potential OrbMol-v2, refined in PBE0-D3(BJ). Only the potential's own saddle, which lies close by, was followed downhill to both sides.", "check_against_measurements": "This kind of step is unchecked, as the check had no such case. A check on 9 measured activation energies (of β-hydride elimination from alkyls of B, Al and Ga, and of the decay of SiH4, Si2H6 and GeH4) missed its marks, as only 5 gave a saddle in PBE0. With ωB97M-V added for such saddles, 9 of the same cases give one, and ωB97M-V is off by a mean of 10 kJ/mol (6.3%), and most on Si2H6, whose saddle lies under its products. Its changes between like molecules are 83% off, and too few are clear for a verdict.", "from_the_separate_reactants_to_the_saddle_without_tunnelling": {"enthalpy_at_298_K_kJ_per_mol": {"ωB97M-V": 47.8, "PBE0-D3(BJ)": 45.3, "r²SCAN-D4": 34.4, "ωB97M(2)": 40.7, "CCSD(T)": 48.6}, "agreement": "The 5 values agree on its sign. They span 14 kJ/mol, or 30% of ωB97M-V's.", "its_parts_kJ_per_mol": {"ωB97M-V electronic energy": 53.9, "spin–orbit shift": 0.0, "PBE0-D3(BJ) zero-point energy": -0.8, "heating to 298 K": -5.3}, "PBE0-D3(BJ)_entropy_at_298_K_J_per_mol_K": -142, "ωB97M-V_Gibbs_energy_at_1_bar_kJ_per_mol": {"298 K": 90, "500 K": 120, "700 K": 149}, "D3(BJ)_dispersion's_part_of_PBE0's_value_kJ_per_mol": -6.6}, "saddle_in_PBE0-D3(BJ)": {"imaginary_wavenumber_cm⁻¹": 870, "breaking": [{"bond": "O–H", "length_Å": 1.234, "order": 0.38}, {"bond": "V–O", "length_Å": 2.016, "order": 0.42}], "forming": [{"bond": "O–H", "length_Å": 1.158, "order": 0.45}, {"bond": "V–O", "length_Å": 2.047, "order": 0.41}], "moving_hydrogen's_intrinsic_charge_e": 0.37, "centre's_intrinsic_charge_e": 1.5, "atoms_Å": "V 0.000 0.000 0.000; O -0.522 0.539 -1.361; C 2.134 -3.371 -0.919; C 1.181 -2.280 -1.361; C -0.004 -2.822 -2.134; O 0.730 -1.596 -0.205; H 1.616 -4.088 -0.279; H 2.971 -2.952 -0.360; H 2.531 -3.905 -1.785; H 1.722 -1.563 -1.990; H -0.560 -3.536 -1.522; H -0.675 -2.013 -2.423; H 0.334 -3.331 -3.039; C -2.284 -0.317 3.126; C -1.385 -1.059 2.159; C -1.763 -2.519 2.006; O -1.469 -0.442 0.886; H -2.249 -0.780 4.113; H -3.315 -0.340 2.767; H -1.973 0.723 3.221; H -0.350 -1.000 2.530; H -1.682 -3.036 2.964; H -1.104 -3.007 1.288; H -2.792 -2.602 1.650; C -0.278 3.607 0.261; C -0.527 2.678 1.431; C -0.232 3.330 2.765; O 0.265 1.499 1.321; H -0.486 3.107 -0.685; H -0.921 4.486 0.334; H 0.761 3.944 0.255; H -1.572 2.348 1.412; H -0.404 2.630 3.584; H 0.809 3.657 2.805; H -0.871 4.203 2.914; O 1.897 0.769 -0.014; H 1.311 1.456 0.826; H 2.555 0.156 0.317"}}, "rates": {"method": "Transition-state theory for this one path, with no tunnelling or recrossing, for a free precursor molecule in 100 Pa of the co-reactant. It's capped where the step or its reverse would outrun the collisions of hard spheres 5 Å across. Where the two bind by over about 90 kJ/mol, most of the precursor can be held as their complex, and reacts more slowly than this. It's the forward rate alone, in the high-pressure limit, so a small molecule at a reactor's pressure can be far slower, and a surface far faster. The rates aren't checked against measurements, and an error of 10 kJ/mol changes one 8-fold at 300 °C. The methods share their entropies, whose error can be tenfold too, and isn't in the spread.", "200 °C": {"log10_of_the_rate_per_s": {"ωB97M-V": -2.8, "PBE0-D3(BJ)": -2.5, "r²SCAN-D4": -1.3, "ωB97M(2)": -2.0, "CCSD(T)": -2.9}, "spread_across_methods_in_powers_of_ten": 1.6, "in_ωB97M-V": {"set_by": "the saddle", "ΔH_kJ_per_mol": 48, "log10_of_the_prefactor_of_exp(−ΔH/RT)_per_s": 2.5}}, "300 °C": {"log10_of_the_rate_per_s": {"ωB97M-V": -1.8, "PBE0-D3(BJ)": -1.6, "r²SCAN-D4": -0.6, "ωB97M(2)": -1.2, "CCSD(T)": -1.9}, "spread_across_methods_in_powers_of_ten": 1.3, "in_ωB97M-V": {"set_by": "the saddle", "ΔH_kJ_per_mol": 48, "log10_of_the_prefactor_of_exp(−ΔH/RT)_per_s": 2.6}}, "400 °C": {"log10_of_the_rate_per_s": {"ωB97M-V": -1.1, "PBE0-D3(BJ)": -0.9, "r²SCAN-D4": -0.1, "ωB97M(2)": -0.6, "CCSD(T)": -1.2}, "spread_across_methods_in_powers_of_ten": 1.1, "in_ωB97M-V": {"set_by": "the saddle", "ΔH_kJ_per_mol": 49, "log10_of_the_prefactor_of_exp(−ΔH/RT)_per_s": 2.7}}}, "species": [{"species": "VO(OiPr)3", "name": "triisopropoxooxovanadium", "formula": "C9H21O4V", "spin": "singlet", "starts_relaxed": {"by the learned potential": 64, "by DFT, until clearly higher": 2}, "in_PBE0-D3(BJ)": {"bonds_to_the_centre": [{"ligand": "O", "count": 1, "distances_Å": {"V–O": 1.569}, "bond_order": 1.98, "relaxed_force_constant_N_per_m": 841, "ligand's_intrinsic_charge_e": -0.55}, {"ligand": "OiPr", "count": 3, "distances_Å": {"V–O": 1.753}, "bond_order": 0.95, "relaxed_force_constant_N_per_m": 401, "ligand's_intrinsic_charge_e": -0.31}], "angles_degrees": {"O–V–O": [109, 110]}, "centre's_charge_e": {"intrinsic": 1.49, "Bader": 2.28}, "dipole_moment_D": 0.71, "highest_filled_level_eV": -7.71, "orbital_gap_eV": 6.17, "zero_point_energy_kJ_per_mol": 786.3, "entropy_at_298_K_J_per_mol_K": 569, "strongest_harmonic_infrared_bands_[cm⁻¹,km/mol]": [[659, 259], [868, 134], [1014, 583], [1155, 688], [3135, 249]], "atoms_Å": "V 0.000 0.000 0.000; O -0.660 0.439 -1.354; C 1.463 -2.084 -2.370; C 2.257 -1.144 -1.485; C 2.686 0.115 -2.212; O 1.518 -0.816 -0.323; H 0.571 -1.581 -2.749; H 1.156 -2.968 -1.811; H 2.067 -2.404 -3.221; H 3.148 -1.666 -1.118; H 1.812 0.649 -2.590; H 3.237 0.775 -1.541; H 3.330 -0.135 -3.057; C -3.397 -0.552 0.503; C -2.353 -1.646 0.599; C -2.311 -2.519 -0.639; O -1.076 -1.090 0.853; H -4.393 -0.986 0.393; H -3.200 0.083 -0.363; H -3.387 0.067 1.401; H -2.571 -2.273 1.472; H -3.272 -3.017 -0.787; H -1.538 -3.282 -0.543; H -2.098 -1.913 -1.521; C -1.407 3.092 0.751; C 0.077 2.804 0.858; C 0.862 3.354 -0.315; O 0.301 1.413 0.995; H -1.942 2.666 1.601; H -1.585 4.168 0.733; H -1.809 2.660 -0.168; H 0.461 3.247 1.785; H 1.921 3.115 -0.213; H 0.494 2.925 -1.249; H 0.756 4.439 -0.368"}}, {"species": "H2O", "name": "water", "formula": "H2O", "smiles": "O", "spin": "singlet"}, {"species": "VO(OH)(OiPr)2", "name": "hydroxodiisopropoxooxovanadium", "formula": "C6H15O4V", "spin": "singlet", "starts_relaxed": {"by the learned potential": 44, "by DFT, until clearly higher": 3}, "in_PBE0-D3(BJ)": {"bonds_to_the_centre": [{"ligand": "O", "count": 1, "distances_Å": {"V–O": 1.565}, "bond_order": 2.0, "relaxed_force_constant_N_per_m": 858, "ligand's_intrinsic_charge_e": -0.53}, {"ligand": "OH", "count": 1, "distances_Å": {"V–O": 1.778}, "bond_order": 0.92, "relaxed_force_constant_N_per_m": 388, "ligand's_intrinsic_charge_e": -0.38}, {"ligand": "OiPr", "count": 2, "distances_Å": {"V–O": 1.747}, "bond_order": 0.96, "relaxed_force_constant_N_per_m": 411, "ligand's_intrinsic_charge_e": -0.3}], "angles_degrees": {"O–V–O": [109, 110]}, "centre's_charge_e": {"intrinsic": 1.5, "Bader": 2.29}, "dipole_moment_D": 1.46, "highest_filled_level_eV": -8.0, "orbital_gap_eV": 6.25, "zero_point_energy_kJ_per_mol": 563.2, "entropy_at_298_K_J_per_mol_K": 501, "strongest_harmonic_infrared_bands_[cm⁻¹,km/mol]": [[674, 188], [1015, 384], [1152, 387], [3136, 153], [3916, 162]], "atoms_Å": "V 0.000 0.000 0.000; O -0.077 0.640 -1.426; O 1.452 0.601 0.832; H 2.026 1.222 0.379; C -2.245 2.627 0.381; C -2.598 1.185 0.681; C -3.420 0.545 -0.420; O -1.423 0.427 0.919; H -1.685 2.692 -0.554; H -1.638 3.048 1.184; H -3.152 3.226 0.282; H -3.160 1.140 1.621; H -4.364 1.077 -0.545; H -2.876 0.581 -1.366; H -3.638 -0.496 -0.179; C 1.320 -2.448 -2.082; C 0.104 -2.673 -1.207; C -1.195 -2.608 -1.985; O 0.082 -1.740 -0.140; H 2.232 -2.481 -1.486; H 1.381 -3.221 -2.851; H 1.256 -1.476 -2.575; H 0.184 -3.653 -0.724; H -1.215 -3.384 -2.753; H -1.294 -1.637 -2.474; H -2.048 -2.756 -1.322"}}, {"species": "iPrOH", "name": "isopropanol", "formula": "C3H8O", "smiles": "CC(C)O", "spin": "singlet"}], "run_times": ["search over shapes, conformers and spins, with the learned potential OrbMol-v2, 4 runs (3 to 35 atoms): 13 to 476 s each on 4 vCPUs (AMD EPYC).", "PBE0-D3(BJ) relaxations and vibrations, in the DFT code, 2 runs (26 to 35 atoms): 465 to 840 s each on 16 vCPUs (AMD EPYC).", "single points in four functionals, with PBE0's charges and bond orders, in the DFT code, 3 runs (26 to 38 atoms): 156 to 330 s each on 16 vCPUs (AMD EPYC).", "PBE0-D3(BJ) relaxations and vibrations, in the DFT code, 2 runs (3 to 12 atoms): 7 to 21 s each on 4 vCPUs (AMD EPYC).", "single points in four functionals, with PBE0's charges and bond orders, in the DFT code, 2 runs (3 to 12 atoms): 13 to 40 s each on 4 vCPUs (AMD EPYC).", "CCSD(T) in a triple-zeta basis, and MP2 in a quadruple-zeta one, in the DFT code, 3 runs (26 to 38 atoms): 39 to 105 s each on one H200.", "CCSD(T) in a triple-zeta basis, and MP2 in a quadruple-zeta one, in the DFT code (3 atoms): 3 s on 4 vCPUs (AMD EPYC).", "CCSD(T) in a triple-zeta basis, and MP2 in a quadruple-zeta one, in the DFT code (12 atoms): 17 s on 8 vCPUs (AMD EPYC).", "search for the saddle point, with the learned potential OrbMol-v2 (38 atoms): 3,818 s on 4 vCPUs (AMD EPYC).", "PBE0-D3(BJ) saddle search and vibrations, in the DFT code (38 atoms): 415 s on 16 vCPUs (AMD EPYC)."]}